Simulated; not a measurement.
{"formula": "Ta3VCr7Al", "space_group": "P3m1", "property": "plasma frequency and Fermi velocity", "method": {"name": "r²SCAN", "program": "The DFT code and BoltzTraP2 26.3.1", "known_error": "In our tests on 28 metals, its plasma frequencies missed the measured ones by 13% in the median and were mostly too high, most of all in the magnets Fe and FeSn, at 1.7 and 2.6 times the measured."}, "notes": ["BoltzTraP2 interpolated the bands from 419 irreducible k-points. The sums over the Fermi surface are at 300 K, without spin–orbit coupling. The plasma frequency is Drude's, unscreened. All electrons are taken to have one mean free path λ, which isn't calculated. Correlations that make electrons heavier are left out.", "The remaining notes are on the crystal's structure and ground state.", "r²SCAN puts the magnetic metals Cr, Fe and Co too low in energy beside many of their compounds, so one that has been made can seem unstable, most of all where that element is among its competing phases."], "structure": {"cell": {"a": 4.855, "c": 7.98}, "sites": [["Ta", "1a", 0, 0, 0], ["Ta", "1a", 0, 0, 0.3786], ["Ta", "1b", "1/3", "2/3", 0.501], ["V", "1c", "2/3", "1/3", 0.9381], ["Cr", "1c", "2/3", "1/3", 0.4398], ["Cr", "3d", 0.496, 0.504, 0.1901], ["Cr", "3d", 0.8364, 0.1636, 0.6883], ["Al", "1b", "1/3", "2/3", 0.8739]], "relaxed_in": "r²SCAN", "starting_structure": "a calculated one, made by putting other elements into a structure from the Materials Project or the Crystallography Open Database and relaxing it with the learned potential PET-OMat"}, "values": {"plasma_frequency_eV": 3.12, "rms_fermi_velocity_1e5_m_per_s": 2.73, "resistivity_times_mean_free_path_1e-16_ohm_m2": 15.2, "lowest_plasma_frequency_eV": 2.99, "highest_plasma_frequency_eV": 3.38, "resistivity_times_mean_free_path_along_best_axis_1e-16_ohm_m2": 11.5, "resistivity_times_mean_free_path_along_worst_axis_1e-16_ohm_m2": 18.1}, "ground_state": {"method": "r²SCAN", "program": "dft", "energy_above_hull_meV_per_atom": 155, "magnetic_order": "none"}, "notes_on_the_results": {"notes": ["The plasma frequency is 2.99 eV in the ab plane and 3.38 along c, with a root mean square of 3.12. On their own k-mesh, these sums have 0.68 states per eV and atom at the Fermi level.", "The resistivity times λ is 18.1 × 10⁻¹⁶ Ω m² in the ab plane and 11.5 along c, with a harmonic mean of 15.2."]}, "run_times": {"this_property": ["r²SCAN single point with band energies (12 atoms, 320 k-points, bands at 69 k-points): 33 s on 4 vCPUs (AMD EPYC).", "r²SCAN single point with band energies, 4 runs (12 atoms, 320 k-points): from 16 s (bands at 173 k-points) to 30 s (bands at 419 k-points) on 16 vCPUs (AMD EPYC), summing to 94 s.", "BoltzTraP2, band interpolation and Boltzmann transport, 3 runs (12 atoms): from 4 s (11 bands, 69 irreducible k-points) to 5 s (12 bands, 419 irreducible k-points) on 4 vCPUs (AMD EPYC), summing to 13 s.", "Together these used 28 vCPU-minutes."]}}